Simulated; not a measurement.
{"formula": "ReB2", "space_group": "P6_3/mmc", "property": "sound speeds, the Debye temperature, and rough estimates of the thermal conductivity", "method": {"name": "Christoffel's equation for sound, starting from the crystal as relaxed in BLYP", "program": "dft", "run_in": "BLYP", "by_quantity": ["Debye temperature, longitudinal speed of sound, transverse speed of sound: BLYP, from the elastic constants"], "in_general": "The elastic constants, from strained cells in the ground state's own method, give the speeds and the Debye temperature. Cahill's model gives the conductivity of a glass, and Slack's formula a rough one for the crystal, with no scattering calculated and the anharmonicity guessed from Poisson's ratio. In our test on 51 measured crystals, with r²SCAN's elastic constants, Slack's was typically off by a factor of 2.6, either way. The ground state's own program gives the stresses. Our own scripts fit the elastic constants to them, and apply the published formulas."}, "structure": {"cell": {"a": 2.946, "c": 7.548}, "sites": [["Re", "2c", "1/3", "2/3", 0.25], ["B", "4f", "1/3", "2/3", 0.5468]], "relaxed_in": "BLYP", "starting_structure": "a measured one from the Crystallography Open Database"}, "values": {"longitudinal_sound_speed_of_a_polycrystal_in_km/s": 7.26, "shear_sound_speed_of_a_polycrystal_in_km/s": 4.52, "Debye_mean_of_the_sound_speeds_in_km/s": 4.95, "highest_sound_speed_in_any_direction_in_km/s": 8.76, "lowest_sound_speed_in_any_direction_in_km/s": 4.3, "acoustic_impedance_of_a_polycrystal_in_MRayl": 88.3, "Debye_temperature_from_the_elastic_constants_in_K": 697, "least_lattice_thermal_conductivity_at_300_K_by_Cahill's_model_in_W/(m_K)": 1.53, "lattice_thermal_conductivity_at_300_K_by_Slack's_formula_in_W/(m_K)": null}, "notes_on_the_results": {"notes": ["Sound, from the elastic constants by the DFT code's BLYP: in a polycrystal 7.26 km/s lengthwise and 4.52 in shear, from a bulk modulus of 309 GPa, a shear modulus of 249 GPa and a density of 12.17 g/cm³. Its acoustic impedance is 88.3 MRayl.", "The three waves' speeds in km/s are 6.97, 4.35 and 4.30 along a; 8.76, 4.30 and 4.30 along c. Over all directions they range from 4.30 to 8.76.", "Debye temperature: 697 K, from a mean speed of 4.95 km/s, which is over the single crystal's directions and weights the slowest waves most.", "Cahill's model gives 1.53 W/(m K) at 300 K for the conductivity that its lattice would have as a glass, which is roughly the least that it could have.", "In BLYP it is a metal, whose electrons carry and scatter heat, so Slack's estimate is left out."]}, "run_times": {"this_calculation": ["BLYP relaxation in a fixed cell for the elastic constants, 4 runs (6 atoms, 4,761 k-points): from 3 s (3 steps) to 28 s (4 steps) on 16 vCPUs, summing to 50 s."]}}